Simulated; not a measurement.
{"film": "amorphous MgSiO₃", "guest": "Ta", "method": "Plane-wave PAW DFT in our DFT code, at Γ, in fixed periodic cells with one added atom of the guest. Many starts were proposed by a learned potential, and r²SCAN found every structure here, with a cutoff of 330 eV, coarse grids and a held total spin. Energies are single points at those structures, with a free spin and the program's search for lower electronic states, in r²SCAN, r²SCAN+rVV10 and PBEsol at 570 eV, and in HSE06 and DD-PBE0 at 510 eV. (The cutoffs are smooth, and the program's warnings quote their upper ends, 10% higher.) Another method may prefer another site, spin or path than r²SCAN's. DD-PBE0 is PBE0 with 1/ε∞ of exact exchange, here 0.4. A full shell with a wide gap was tested for a magnetic state only in r²SCAN. There is no spin–orbit coupling, and no thermal or zero-point term. A cell's highest filled and lowest empty Kohn–Sham levels are given where they lie at the guest, shifted for its images, which can put them outside the gap.", "cells": "The film is modelled by 5 periodic cells, with no surface, which were chosen from 8 for a low energy and a wide gap. They were quenched from the melt, with springs to keep hot anions from pairing: 5 by the learned potential NEP89, under 1 GPa, at a median of about 9 K/ps. The learned potential PET-MAD-S 1.6 then annealed each briefly and kept whichever of 210 or more local disturbances lowered it, and r²SCAN+rVV10 relaxed it to zero stress. This record uses 2 of them.", "check_against_measurements": "We found no measured energy of solution or charge level to check these against. Ten ions' bonds in silica, two silicate glasses and As₂Se₃ were a mean of 3.7% from those in X-ray absorption, and mostly too long, which missed our mark of 3%. The measured ions have compensating charges nearby, which these lack, and six are in a glass of another composition.", "known_errors": "Cells scatter by a median 0.14 eV, and in 10 trials another seed's first search moved the stablest energy by a mean of 0.15 eV (each about 6% of a typical one), and at worst by 0.65 eV. In cells four times as large, 9 energies at charge +1 moved by a mean of 0.02 eV (about 1%), 16 at +2 by 0.10 eV (2%), and 10 at higher charges by 0.25 eV (5%), and at worst by 0.53 eV. About a tenth of charged sites have a potential that is centred away from the guest, and can be further off. VASP's r²SCAN, at the same structures, differed from 21 energies of solution by a mean of 0.04 eV (1.5%). A search twice as hard found a site over 0.1 eV lower for 16 of 81 charges, and ended that much higher for 3. Real films have rarer and deeper sites, and other defects, than a few small cells do, and their density may differ.", "film_alone": {"atoms_in_a_cell": {"Mg": 22, "O": 66, "Si": 22}, "density_g_per_cm3": 2.81, "r²SCAN_permittivity_at_Γ_as_a_median_of_three_cells": {"static": 7.14, "optical": 2.53}, "gap_at_Γ_eV": {"r²SCAN": 4.49, "r²SCAN+rVV10": 4.39, "PBEsol": 3.8, "HSE06": 5.57, "DD-PBE0": 7.84}}, "definitions": "An energy of solution is that of moving one atom from its own crystal (bcc Ta, relaxed in each semilocal method on a dense mesh), or from the vacuum, to the lowest site found in a cell. Any electrons go to or from the middle of that method's gap. A real contact sets another Fermi level, and each eV higher adds the charge × 1 eV, so a negative energy needn't mean that the metal dissolves. A charge is the whole cell's, and needn't be the guest's oxidation state. Its images are corrected by Kumagai and Oba's scheme. Charges from 0 to +4 were tried. A learned potential relaxed over 100 starts in a cell, in its voids and its bonds, and at each charge r²SCAN relaxed the lowest few and some others. In cell 1 r²SCAN also started from low sites found there for Mn, Cu and Ir. In cell 2 r²SCAN also started from low sites found there for Zn, Mg and Cr. The guest replaces no atom, so a slow reaction with the film could end lower. A charge has values only if r²SCAN leaves no loose electron, hole or spin in the film in at least half of the cells, though the film's own bonds may take up or give a pair of electrons. A level under 0 or over the gap lies in a band. Two of the film's atoms count as bonded up to 0.33 Å over their covalent radii's sum, unless both are Si, Ge, B or P and they share two or more N, O or C neighbours. A bond is listed as broken or made only if their distance also changes by over 0.5 Å, and a metal's contacts with metals, Si or Ge aren't listed.", "stablest_charge_at_mid-gap": {"r²SCAN": "+3", "r²SCAN+rVV10": "+3", "PBEsol": "+3", "HSE06": "+3", "DD-PBE0": "+3"}, "its_mean_energy_of_solution_eV": {"from_the_free_atom": {"r²SCAN": -7.04, "r²SCAN+rVV10": -7.66, "PBEsol": -8.28, "HSE06": -7.5, "DD-PBE0": -8.04}}, "references'_moments_μB": {"the_free_atom": 3.0}, "mean_charge_levels_over_the_valence_edge_eV": {"r²SCAN": {"+3/+2": 2.59, "+2/0": 3.12}, "r²SCAN+rVV10": {"+4/+3": 0.78, "+3/+2": 2.58, "+2/0": 3.11}, "PBEsol": {"+4/+3": 0.41, "+3/+2": 2.44, "+2/0": 2.84}, "HSE06": {"+4/+3": 1.62, "+3/+2": 3.39, "+2/0": 4.02}, "DD-PBE0": {"+4/+3": 3.06, "+3/+2": 4.65, "+2/0": 5.5}}, "methods_agree_on": {"the_stablest_charge": true, "the_sign_from_its_crystal": true, "the_sign_from_the_free_atom": true}, "by_charge": {"0": {"mean_from_its_crystal_eV": {"r²SCAN": 2.96, "r²SCAN+rVV10": 2.87, "PBEsol": 3.07}, "mean_from_the_free_atom_eV": {"r²SCAN": -4.96, "r²SCAN+rVV10": -5.43, "PBEsol": -5.86, "HSE06": -4.45, "DD-PBE0": -4.16}, "r²SCAN_lowest_sites": {"cell 1": {"from_its_crystal_eV": 3.2, "film's_bonds_changed": {"broken": {"Si–O": 2}, "made": {"Mg–O": 1}}, "neighbours_Å": "O 1.74, O 2.11, Si 2.56, Si 2.56, O 2.60", "guest's_Bader_charge_e": 1.84, "cell's_moment_μB": 1.0, "guest's_Hirshfeld_moment_μB": 0.71, "highest_filled_level": {"over_the_film's_valence_edge_eV": 2.28, "share_on_the_guest": 0.62}, "lowest_empty_level": {"over_the_film's_valence_edge_eV": 3.95, "share_on_the_guest": 0.5}, "atoms_within_3.6_Å_of_the_guest_xyz": "O -1.27 -0.82 0.85; O 1.31 0.85 1.42; Si -1.21 -0.35 -2.23; Si -1.14 2.29 -0.16; O 0.89 -2.36 -0.60; O 1.24 -2.01 2.01; Si 0.80 2.34 1.89; O 2.93 -1.21 0.40; Si 1.98 -2.52 0.62; O -0.51 3.04 1.20; O -0.22 -1.57 -2.93; O 2.93 0.33 -1.73; O -2.76 2.18 0.28; Si 0.26 -2.89 -2.03; O -2.62 -1.17 -2.15; Mg 2.66 -0.41 2.39"}, "cell 2": {"film's_bonds_changed": {"broken": {"Mg–O": 9, "Si–O": 2}, "made": {"Mg–O": 8}}, "neighbours_Å": "O 1.83, O 2.12, O 2.12, Si 2.53, Si 2.60", "guest's_Bader_charge_e": 1.78, "cell's_moment_μB": 1.0, "guest's_Hirshfeld_moment_μB": 0.72, "highest_filled_level": {"over_the_film's_valence_edge_eV": 1.99, "share_on_the_guest": 0.64}, "lowest_empty_level": {"over_the_film's_valence_edge_eV": 3.82, "share_on_the_guest": 0.54}, "atoms_within_3.6_Å_of_the_guest_xyz": "O -0.98 0.19 1.53; O 0.98 1.12 -1.50; O -1.31 0.35 -1.63; Si -0.21 -2.52 -0.01; Si 2.27 -0.60 1.14; Si -0.31 1.31 -2.48; Si -1.20 1.56 2.39; Mg -2.28 -1.41 -1.91; O 3.24 0.53 0.45; O -0.28 -2.95 1.59; O -0.01 2.63 2.12; O -1.64 -2.90 -0.71; Mg 3.01 1.02 -1.48"}}}, "+1": {"mean_from_its_crystal_eV": {"r²SCAN": 2.33, "r²SCAN+rVV10": 2.16, "PBEsol": 2.23}, "mean_from_the_free_atom_eV": {"r²SCAN": -5.59, "r²SCAN+rVV10": -6.15, "PBEsol": -6.7, "HSE06": -5.38, "DD-PBE0": -5.33}, "r²SCAN_lowest_sites": {"cell 1": {"from_its_crystal_eV": 2.55, "charge_correction_in_that_eV": 0.29, "film's_bonds_changed": {"broken": {"Mg–O": 6, "Si–O": 1}, "made": {"Mg–O": 6}}, "neighbours_Å": "O 1.83, O 2.04, O 2.16, O 2.27, Si 2.48", "guest's_Bader_charge_e": 1.84, "cell's_moment_μB": 0, "highest_filled_level": {"over_the_film's_valence_edge_eV": 2.34, "share_on_the_guest": 0.49}, "lowest_empty_level": {"over_the_film's_valence_edge_eV": 4.04, "share_on_the_guest": 0.46}}, "cell 2": {"from_its_crystal_eV": 2.1, "charge_correction_in_that_eV": 0.32, "film's_bonds_changed": {"broken": {"Mg–O": 8, "Si–O": 2}, "made": {"Mg–O": 5}}, "neighbours_Å": "O 1.89, O 1.96, O 2.01, O 2.03", "guest's_Bader_charge_e": 1.96, "cell's_moment_μB": 0, "highest_filled_level": {"over_the_film's_valence_edge_eV": 1.72, "share_on_the_guest": 0.59}, "lowest_empty_level": {"over_the_film's_valence_edge_eV": 3.67, "share_on_the_guest": 0.53}}}}, "+2": {"mean_from_its_crystal_eV": {"r²SCAN+rVV10": 1.04, "PBEsol": 1.19}, "mean_from_the_free_atom_eV": {"r²SCAN": -6.7, "r²SCAN+rVV10": -7.27, "PBEsol": -7.74, "HSE06": -6.9, "DD-PBE0": -7.31}, "r²SCAN_lowest_sites": {"cell 1": {"from_its_crystal_eV": 1.73, "charge_correction_in_that_eV": 0.98, "film's_bonds_changed": {"broken": {"Mg–O": 7, "Si–O": 1}, "made": {"Mg–O": 7}}, "neighbours_Å": "O 1.79, O 2.05, O 2.06, O 2.15, Si 2.57", "guest's_Bader_charge_e": 2.24, "cell's_moment_μB": 1.0, "guest's_Hirshfeld_moment_μB": 0.7, "highest_filled_level": {"over_the_film's_valence_edge_eV": 2.37, "share_on_the_guest": 0.59}, "atoms_within_3.6_Å_of_the_guest_xyz": "O 1.23 0.49 1.21; O -2.01 -0.40 0.07; O 1.32 -0.44 -1.52; O -0.83 1.95 -0.38; Si -0.35 -2.09 1.45; Si 2.56 -1.46 -1.19; O -1.72 0.79 -2.60; Si -1.64 2.21 -1.78; Mg 2.46 -0.88 2.13; Si -3.27 0.29 0.83; O 3.08 -1.50 0.34; Mg -1.18 2.97 1.31; O -0.74 -1.58 3.01; O -0.19 1.76 3.12"}, "cell 2": {"charge_correction_in_that_eV": 0.67, "film's_bonds_changed": {"broken": {"Mg–O": 25, "Si–O": 2}, "made": {"Mg–O": 25, "Si–O": 1}}, "neighbours_Å": "O 1.90, O 2.07, O 2.16, O 2.16, O 2.17, O 2.20, Si 2.59", "guest's_Bader_charge_e": 2.48, "cell's_moment_μB": 1.0, "guest's_Hirshfeld_moment_μB": 0.66, "highest_filled_level": {"over_the_film's_valence_edge_eV": 2.56, "share_on_the_guest": 0.55}, "atoms_within_3.6_Å_of_the_guest_xyz": "O 0.74 -1.72 -0.35; O -2.05 -0.30 -0.02; O -0.18 1.56 1.48; O -0.55 -0.30 -2.07; O 1.76 1.08 -0.67; O -0.67 1.95 -0.77; Si -0.25 -1.01 2.37; Mg 0.96 2.69 0.30; Mg -0.58 -2.56 -1.58; Mg -2.52 -0.21 -2.11; O -1.57 -2.05 2.11; Si -0.57 1.65 3.05; Si 3.35 1.03 -0.52; Si -3.51 0.17 0.48; Si 0.10 -0.37 -3.54; O -1.16 0.15 3.37"}}}, "+3": {"mean_from_the_free_atom_eV": {"r²SCAN": -7.04, "r²SCAN+rVV10": -7.66, "PBEsol": -8.28, "HSE06": -7.5, "DD-PBE0": -8.04}, "r²SCAN_lowest_sites": {"cell 1": {"from_its_crystal_eV": 1.54, "charge_correction_in_that_eV": 2.21, "film's_bonds_changed": {"broken": {"Mg–O": 8, "Si–O": 1}, "made": {"Mg–O": 5}}, "neighbours_Å": "O 1.76, O 1.93, O 2.02, O 2.07, Si 2.65, O 2.88", "guest's_Bader_charge_e": 2.59, "cell's_moment_μB": 0, "highest_filled_level": {"over_the_film's_valence_edge_eV": -0.46, "share_on_the_guest": 0.23}, "lowest_empty_level": {"over_the_film's_valence_edge_eV": 2.59, "share_on_the_guest": 0.56}, "atoms_within_3.6_Å_of_the_guest_xyz": "O 1.12 0.38 1.30; O 1.24 -0.62 -1.34; O -1.96 -0.41 0.25; O -0.79 1.91 -0.16; Si -0.32 -2.10 1.58; O -1.55 0.70 -2.33; Si -1.57 2.17 -1.60; Si 2.62 -1.52 -1.06; Si -3.23 0.26 1.01; O 3.12 -1.51 0.47; O -0.70 -1.51 3.09; Mg 2.51 -0.92 2.27; Mg -1.15 2.95 1.54; Mg -0.23 -0.10 -3.59"}, "cell 2": {"charge_correction_in_that_eV": 1.74, "film's_bonds_changed": {"broken": {"Mg–O": 26, "Si–O": 2}, "made": {"Mg–O": 26, "Si–O": 1}}, "neighbours_Å": "O 1.89, O 1.94, O 2.05, O 2.09, O 2.15, O 2.20, Si 2.65", "guest's_Bader_charge_e": 2.85, "cell's_moment_μB": 0, "highest_filled_level": {"over_the_film's_valence_edge_eV": -0.17, "share_on_the_guest": 0.16}, "lowest_empty_level": {"over_the_film's_valence_edge_eV": 2.82, "share_on_the_guest": 0.42}, "atoms_within_3.6_Å_of_the_guest_xyz": "O 0.86 -1.64 -0.36; O -1.90 -0.35 0.12; O 0.18 1.34 1.54; O -0.53 -0.19 -2.02; O 1.75 1.05 -0.68; O -0.73 1.99 -0.59; Si -0.32 -1.08 2.40; Mg 1.01 2.69 0.33; Mg -0.46 -2.63 -1.57; O -1.60 -2.12 2.15; Si -0.48 1.61 3.01; Si -3.44 0.15 0.41; Si 0.13 -0.36 -3.48; O -1.17 0.14 3.35; Si 3.37 1.02 -0.54"}}}, "+4": {"mean_from_its_crystal_eV": {"r²SCAN+rVV10": 2.06, "PBEsol": 2.14}, "mean_from_the_free_atom_eV": {"r²SCAN+rVV10": -6.25, "PBEsol": -6.79, "HSE06": -6.34, "DD-PBE0": -7.19}, "r²SCAN_lowest_sites": {"cell 1": {"from_its_crystal_eV": 2.22, "charge_correction_in_that_eV": 3.56, "film's_bonds_changed": {"broken": {"Mg–O": 8}, "made": {"Mg–O": 6}}, "neighbours_Å": "O 2.03, O 2.05, O 2.05, O 2.07, O 2.09, O 2.13, O 2.85", "guest's_Bader_charge_e": 2.58, "cell's_moment_μB": 1.0, "guest's_Hirshfeld_moment_μB": 0.75, "highest_filled_level": {"over_the_film's_valence_edge_eV": 1.02, "share_on_the_guest": 0.64}, "lowest_empty_level": {"over_the_film's_valence_edge_eV": 2.21, "share_on_the_guest": 0.62}, "atoms_within_3.6_Å_of_the_guest_xyz": "O 1.13 -0.49 1.62; O 0.84 1.82 0.41; O 0.16 0.62 -1.95; O 1.36 -1.23 -0.96; O -2.08 0.04 -0.25; O -0.92 -1.79 0.70; Si 1.24 -0.50 -2.42; O -0.87 1.51 2.26; Si -2.40 -1.55 -0.06; Si -0.42 2.60 1.16; O -1.48 2.80 -0.11; Mg -0.41 -0.45 3.14; Mg 2.21 -2.23 0.65; Mg -0.57 2.46 -2.01; Si 2.56 0.16 2.18; O -2.13 -2.29 -1.49; Si -0.53 -3.19 1.50"}, "cell 2": {"charge_correction_in_that_eV": 3.95, "film's_bonds_changed": {"broken": {"Mg–O": 12}, "made": {"Mg–O": 9}}, "neighbours_Å": "O 2.00, O 2.02, O 2.03, O 2.08, O 2.10, O 2.22", "guest's_Bader_charge_e": 2.61, "cell's_moment_μB": 1.0, "guest's_Hirshfeld_moment_μB": 0.76, "highest_filled_level": {"over_the_film's_valence_edge_eV": 0.55, "share_on_the_guest": 0.65}, "lowest_empty_level": {"over_the_film's_valence_edge_eV": 1.71, "share_on_the_guest": 0.64}, "atoms_within_3.6_Å_of_the_guest_xyz": "O 0.32 -1.78 -0.87; O -1.68 -0.53 0.99; O 0.39 1.69 1.05; O 0.65 -0.97 1.71; O -1.55 1.24 -0.69; O 1.92 0.41 -1.04; Si -2.67 0.56 0.28; Si -0.76 -3.01 -0.45; Mg 2.37 -1.63 -1.50; Si 2.22 -1.38 1.98; Mg -0.03 0.91 3.21; Mg 3.04 1.28 0.57; Mg -1.27 -1.85 2.50; Si 0.84 3.24 0.63; Si 2.24 1.06 -2.54; O 2.94 -2.00 0.56"}}}}, "doubts": ["The cells are too small for a higher charge, which may be stabler.", "Some of these results are doubtful; see the notes after them."], "notes_on_the_results": {"doubts": ["At charge 0 in cell 2, the film ends 0.31 eV lower in r²SCAN once the guest is taken out again, and that gain isn't counted.", "At charge +1 in cell 2, a site that was lower only by the film's own settling was passed over."]}, "run_times": ["the guest's starting places, by geometry alone, 2 runs: 9 to 11 s each on 4 vCPUs (AMD EPYC 9755).", "relaxations with a learned potential, and not DFT, 20 runs (111 atoms): 4 to 43 s each on one shared H100.", "relaxations at each charge, in r²SCAN at the searches' cutoff, in our DFT code, 2 runs (111 atoms): 213 to 270 s each on one H100.", "relaxations at each charge, in r²SCAN at the searches' cutoff, in our DFT code, 12 runs (111 atoms): 351 to 2,643 s each on 4 vCPUs (AMD EPYC, AMD EPYC 9755).", "relaxations of the film with the guest taken out, in r²SCAN at the searches' cutoff, in our DFT code, 5 runs (110 atoms): 95 to 1,580 s each on 4 vCPUs (AMD EPYC 9755).", "single points in r²SCAN, with the search for lower states, in our DFT code, 5 runs (110 atoms): 58 to 369 s each on 8 vCPUs (AMD EPYC 9755).", "single points in r²SCAN, then r²SCAN+rVV10, then PBEsol, with the search for lower states, in our DFT code, 12 runs (110 to 111 atoms): 44 to 459 s each on 8 vCPUs (AMD EPYC, AMD EPYC 9755).", "single points in HSE06, then DD-PBE0, with the search for lower states, in our DFT code, 2 runs (110 atoms): 12 s each on one H200.", "single points in HSE06, then DD-PBE0, with the search for lower states, in our DFT code, 10 runs (111 atoms): 28 to 67 s each on one H100.", "the free atom in r²SCAN, in our DFT code (1 atoms): 185 s on 8 vCPUs (Intel Xeon).", "the free atom in r²SCAN+rVV10, in our DFT code (1 atoms): 312 s on 8 vCPUs (Intel Xeon).", "the free atom in PBEsol, in our DFT code (1 atoms): 91 s on 8 vCPUs (AMD EPYC).", "the free atom in HSE06, in our DFT code (1 atoms): 146 s on 8 vCPUs (AMD EPYC).", "the free atom in DD-PBE0, in our DFT code (1 atoms): 417 s on 8 vCPUs (AMD EPYC 9755).", "the guest's own crystal, relaxed in r²SCAN, in our DFT code (1 atoms): 25 s on 8 vCPUs (Intel Xeon).", "the guest's own crystal, relaxed in r²SCAN+rVV10, in our DFT code (1 atoms): 25 s on 8 vCPUs (Intel Xeon).", "the guest's own crystal, relaxed in PBEsol, in our DFT code (1 atoms): 19 s on 8 vCPUs (AMD EPYC)."]}